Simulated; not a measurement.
{"subject": "A step of wet etching: the Cd–Te bond of Cd(OH)(H₂O)₂–TeH, attacked in water by H₃O⁺ (hydrolysis), with 3 further water molecules", "context": "The cluster is a free molecule that stands for one site of CdTe, with no lattice to hold it. A metal starts with at most four neighbours here, fewer than it has in many solids, and so may react far more easily than its film. Its levels include its uptake of water, which is taken to be fast, so they aren't like for like with a nonmetal's. It can take up only the case's own few waters, which it shares with any second metal, so it may still have too few. The etchant is met in acid baths. Clusters and etchants are crossed systematically, so this needn't be a workable etch, and one step's rate isn't a film's etch rate.", "cluster_smiles": "[OH][Cd:1](<-[OH2])(<-[OH2])[TeH:2]", "etchant_smiles": "[OH3+:3]", "numbered_atoms": "1 is the centre, 2 leaves it, and 3 or an atom like it attacks. Protons on N, O, S and halogens are free to move, so the names are of the starting forms.", "total_charge": 1, "method": {"search": "A learned potential (OrbMol-v2), with a correction for the solvent that we fitted to DFT, searched at random for the complexes, intermediates and saddles, with protons passing directly or by way of the other molecules. It kept only paths on which the named etchant breaks the named bond, though a water may bind the centre too, and which leave the cluster's other bonds whole. So an attack by another of the molecules, on another bond or on a capping group may be faster. Most of that search ran on a quicker network that we taught to copy the potential, which then refined the lowest. A second search tried more of the waters on each metal, and other ways of sharing them and their protons, at the minima and saddles of the likelier paths, and a third did so again at those that then seemed to decide the barrier. DFT converged those that seemed clearly lower, and ωB97M-V chose among them. B3LYP-D4 binds each of a metal's ligands about 10 kJ/mol more weakly than ωB97M-V. That, and its liking for H₃O⁺, were then allowed for in choosing those forms, the paths and the side wells. All structures are closed shells, so no path by way of radicals, or of the solid's own electrons and holes, was searched.", "structures_and_vibrations": "B3LYP-D4 in PySCF, in a C-PCM continuum of water with SMD's radii (but at least 2 Å for metals), then converged the lowest candidates, followed each saddle downhill to both its ends by relaxations in short steps, and gave the vibrations, by differences of its forces. Its basis is def2-SVP on H to F, and def2-TZVP on heavier atoms without the main groups' f functions, with diffuse functions on N, chalcogens and halogens. Every structure, vibration and energy here is from DFT or beyond. ", "energies": "Final energies are single points by PySCF, in the def2-TZVPD basis with density fitting, in SMD's continuum of water at 25 °C, with SMD18's radii for Br and I and at least 2 Å for each metal. Elements past Kr have def2's scalar-relativistic core potentials, and there is no other relativity, no spin–orbit coupling and no counterpoise correction. The second continuum is C-PCM, with 1.2 times the van der Waals radii (1.32 Å for H, and at least 2.4 Å for metals) and no surface tensions. The values in a vacuum are on the same structures. There most ions with two or more negative charges don't bind their last electrons, which only the basis holds in. CCSD(T) is a composite estimate of its basis limit in a vacuum, with ωB97M-V's solvation energy added: Hartree–Fock in quadruple zeta, MP2's correlation extrapolated from triple and quadruple zeta (both by PySCF), and Psi4's DLPNO-CCSD(T) less its local MP2 in triple zeta, with its normal cut-offs, but for a tight one on pairs and looser ones on triples. The bases are jun-cc-pV(n+d)Z for H, B to F and Al to Cl, cc-pwCVnZ for the d block, and aug-cc-pwCVnZ less its highest diffuse shell for the heavier p block, with core potentials from Cu on. The d block's outer cores and the heavier p block's d shells are correlated, and other cores are frozen. On 14 small reactions of ours, the local approximation was 0.014 eV (0.6% of their mean size) from canonical CCSD(T) on average, and at most 0.04 eV (3%), and bound every complex a little too weakly.", "charges_and_bond_orders": "Charges, Wiberg's bond orders (both in intrinsic atomic orbitals) and frontier levels are ωB97M-V's in SMD. Atoms are numbered by their lines in that point's own structure, and angles are in degrees.", "free_energies": "A free energy adds to each method's energy the zero-point and thermal terms of a rigid rotor and harmonic oscillator, with Grimme's free-rotor entropy for soft modes, at 1 mol/L. Each state is the lowest arrangement that was found for it, with no symmetry number or entropy of conformers, so values are for one bond. Changes of conformer and of hydrogen bonds, the moves of protons away from an intermediate's centre or within the reactants' and products' complexes, and a metal's uptake of water are all taken to be fast.", "barriers_and_rates": "The barrier is the largest rise in free energy along the path, from the separate reactants, their complex, or any intermediate that is reached before that rise's top. B3LYP-D4, with estimated thermal terms, judges which minima off the path are so reached. But where such a minimum seemed deep enough to raise the barrier, and its way in lay within about 30 kJ/mol of that top, ωB97M-V at 25 °C settles it for all methods. Every method's barrier is along the path that is lowest by ωB97M-V, which needn't be its own lowest. Rates are Eyring's, with no tunnelling or recrossing. The continuum is that of pure water at 25 °C at every temperature, which is a rough stand-in for a hot or concentrated bath, and its own entropy is counted in the energy. Bringing molecules together costs a gas's entropy here, so a barrier from the separate reactants probably grows too fast with temperature, by roughly 15 kJ/mol in 100 K, and these rates give no reliable activation energy."}, "known_errors": "These calculations missed their check against measurements, in every method. On 31 measured rates of molecules in water, ωB97M-V's barriers are 13 kJ/mol (17%) off on average, which is over a hundredfold in rate. It orders 49 of 53 clearly different pairs of molecules' rates rightly, but its differences are about as far off as the measured ones are large. Against 19 etch rates of Si, Ge and their compounds, each taken as one site's barrier, it's 27 kJ/mol (30%) off, and orders only 16 of 21 clear pairs rightly, so it doesn't predict selectivities. Its 22 activation energies are 30 kJ/mol (51%) too low on average. No molecule tested an oxidation, fluoride's attack on Si, or any bond of Si or Ge but Si–O, and nothing tested HfO₂, ZrO₂, a low-k film or any III–V compound but AlN. For metals, ωB97M-V's barriers are 15 kJ/mol (29%) too low on average for eight exchanges on dissolved Al and Ga. Against nine etch rates of metals' oxides they are 44 (54%) too low, and order only 8 of 14 clear pairs rightly. Water's own path also runs in such a bath, so a barrier above water's doesn't mean that this etchant slows the step. In our own tests, three new searches in place of the one, with an earlier and less thorough way of following them up, moved 102 barriers by 4 kJ/mol (6%) on average, 13 of them by over 10, and by at most 26. Converging and vibrating the structures again in a triple-zeta basis on every atom moved 21 smaller cases' barriers by 1.2 kJ/mol (1.4%) on average, and by at most 4. The forces leave out the grid's response. Adding it, on a finer grid, moved 34 structures' free energies by 0.3 kJ/mol on average (0.4% of a typical barrier), and by at most 3.", "separate_reactants": {"about": "The zero of every level is the cluster alone at 1 mol/L, and the etchant together with its waters at 1 mol/L, each in the continuum. Its metal has taken up no more water there, so the other levels include any that it then binds.", "cluster": {"centre": "Cd2", "centre's_charge": 1.39, "centre's_neighbours": [{"atoms": "Cd2–Te5", "group": "TeH, which leaves", "length_ang": 2.72, "bond_order": 0.5, "charge": -0.61}, {"atoms": "Cd2–O1", "group": "OH₂", "length_ang": 2.424, "bond_order": 0.06, "charge": -0.82, "hydrogen_bonds_accepted": 0, "angle_from_the_leaving_atom": 108}, {"atoms": "Cd2–O3", "group": "OH₂", "length_ang": 2.43, "bond_order": 0.06, "charge": -0.82, "hydrogen_bonds_accepted": 0, "angle_from_the_leaving_atom": 108}, {"atoms": "Cd2–O4", "group": "OH", "length_ang": 2.118, "bond_order": 0.23, "charge": -1.2, "hydrogen_bonds_accepted": 0, "angle_from_the_leaving_atom": 150}], "highest_filled_eV": -8.084, "lowest_empty_eV": 0.487, "imaginary_modes_counted_as_real_per_cm": ["129i", "20i"]}, "etchant_with_its_waters": {"molecules": "H₃O⁺ + 3 H₂O", "highest_filled_eV": -12.24, "imaginary_modes_counted_as_real_per_cm": ["30i"]}}, "mechanism": "hydrolysis, in which the metal's uptake of water isn't counted as a step of its own", "lowest_path_found": [{"point": "the reactants' complex", "molecules": "CdTeH₇O₃⁺ + 4 H₂O", "free_energy_at_25_C_kJ_per_mol": {"ωB97M-V": -48.0, "PBE0-D3(BJ)": -50.6, "r²SCAN-D4": -47.4, "LC-ωPBE-D3(BJ)": -41.7, "ωB97M-V in C-PCM": -53.9}, "energy_without_thermal_terms_by_ωB97M-V_kJ_per_mol": -138.2, "centre": "Cd2", "centre's_charge": 1.4, "centre's_neighbours": [{"atoms": "Cd2–Te5", "group": "TeH, which leaves", "length_ang": 2.714, "bond_order": 0.54, "charge": -0.56}, {"atoms": "Cd2–O1", "group": "OH₂", "length_ang": 2.311, "bond_order": 0.1, "charge": -0.84, "hydrogen_bonds_accepted": 0, "angle_from_the_leaving_atom": 121}, {"atoms": "Cd2–O3", "group": "OH₂", "length_ang": 2.289, "bond_order": 0.11, "charge": -0.83, "hydrogen_bonds_accepted": 0, "angle_from_the_leaving_atom": 139}, {"atoms": "Cd2–O9", "group": "OH₂", "length_ang": 2.341, "bond_order": 0.09, "charge": -0.85, "hydrogen_bonds_accepted": 0, "angle_from_the_leaving_atom": 111}]}, {"point": "saddle 1", "what": "Between the two ends of its descents, Cd2–O4 forms and Cd2–Te5 breaks.", "unstable_mode_per_cm": "58i", "that_mode_mostly_changes": ["Cd2–Te5"], "free_energy_at_25_C_kJ_per_mol": {"ωB97M-V": -1.4, "PBE0-D3(BJ)": 13.6, "r²SCAN-D4": 4.8, "LC-ωPBE-D3(BJ)": 7.7, "ωB97M-V in C-PCM": -11.6}, "energy_without_thermal_terms_by_ωB97M-V_kJ_per_mol": -73.6, "centre": "Cd2", "centre's_charge": 1.57, "centre's_neighbours": [{"atoms": "Cd2–Te5", "group": "TeH, which leaves", "length_ang": 3.608, "bond_order": 0.08, "charge": -0.74}, {"atoms": "Cd2–O1", "group": "OH₂", "length_ang": 2.378, "bond_order": 0.1, "charge": -0.81, "hydrogen_bonds_accepted": 0, "angle_from_the_leaving_atom": 67}, {"atoms": "Cd2–O3", "group": "OH₂", "length_ang": 2.344, "bond_order": 0.11, "charge": -0.8, "hydrogen_bonds_accepted": 0, "angle_from_the_leaving_atom": 99}, {"atoms": "Cd2–O4", "group": "OH₂", "length_ang": 2.39, "bond_order": 0.1, "charge": -0.81, "hydrogen_bonds_accepted": 0, "angle_from_the_leaving_atom": 67}, {"atoms": "Cd2–O6", "group": "OH₂", "length_ang": 2.32, "bond_order": 0.12, "charge": -0.81, "hydrogen_bonds_accepted": 0, "angle_from_the_leaving_atom": 79}, {"atoms": "Cd2–O7", "group": "OH₂", "length_ang": 2.412, "bond_order": 0.09, "charge": -0.82, "hydrogen_bonds_accepted": 0, "angle_from_the_leaving_atom": 141}, {"atoms": "Cd2–O8", "group": "OH₂", "length_ang": 2.401, "bond_order": 0.08, "charge": -0.8, "hydrogen_bonds_accepted": 0, "angle_from_the_leaving_atom": 142}], "other_imaginary_modes_counted_as_real_per_cm": ["44i"]}, {"point": "the products' complex", "molecules": "CdH₁₂O₆²⁺ + TeH⁻ + H₂O", "free_energy_at_25_C_kJ_per_mol": {"ωB97M-V": -14.2, "PBE0-D3(BJ)": -1.0, "r²SCAN-D4": -7.7, "LC-ωPBE-D3(BJ)": -8.5, "ωB97M-V in C-PCM": -19.5}, "energy_without_thermal_terms_by_ωB97M-V_kJ_per_mol": -80.3, "centre": "Cd2", "centre's_charge": 1.59, "centre's_neighbours": [{"atoms": "Cd2–Te5", "group": "TeH, which leaves", "length_ang": 4.511, "bond_order": 0, "charge": -0.76}, {"atoms": "Cd2–O1", "group": "OH₂", "length_ang": 2.332, "bond_order": 0.11, "charge": -0.81, "hydrogen_bonds_accepted": 0}, {"atoms": "Cd2–O3", "group": "OH₂", "length_ang": 2.349, "bond_order": 0.1, "charge": -0.8, "hydrogen_bonds_accepted": 0}, {"atoms": "Cd2–O4", "group": "OH₂", "length_ang": 2.337, "bond_order": 0.11, "charge": -0.81, "hydrogen_bonds_accepted": 0}, {"atoms": "Cd2–O6", "group": "OH₂", "length_ang": 2.337, "bond_order": 0.11, "charge": -0.81, "hydrogen_bonds_accepted": 0}, {"atoms": "Cd2–O7", "group": "OH₂", "length_ang": 2.326, "bond_order": 0.11, "charge": -0.82, "hydrogen_bonds_accepted": 0}, {"atoms": "Cd2–O8", "group": "OH₂", "length_ang": 2.352, "bond_order": 0.1, "charge": -0.8, "hydrogen_bonds_accepted": 0}], "imaginary_modes_counted_as_real_per_cm": ["36i"]}], "barrier": {"at_25_C_kJ_per_mol": {"ωB97M-V": 46.6, "PBE0-D3(BJ)": 64.1, "r²SCAN-D4": 52.2, "LC-ωPBE-D3(BJ)": 49.3, "ωB97M-V in C-PCM": 42.3}, "range_over_the_methods_kJ_per_mol": 21.8, "that_range_as_percent_of_ωB97M-V's_barrier": 47, "by_ωB97M-V_it_runs": "from the reactants' complex to saddle 1", "its_parts_by_ωB97M-V_kJ_per_mol": {"energy_in_a_vacuum": 131.2, "the_continuum": -66.7, "zero_point_energy": -11.3, "thermal_enthalpy": 5.3, "minus_T_times_entropy": -12.0}, "the_same_rise_by_the_structures'_B3LYP-D4_kJ_per_mol": 69.0}, "rates": [{"celsius": 25, "barrier_by_ωB97M-V_kJ_per_mol": 46.6, "log10_of_the_rate_per_second_with_1_mol_per_L_of_etchant": {"ωB97M-V": 4.6, "PBE0-D3(BJ)": 1.6, "r²SCAN-D4": 3.7, "LC-ωPBE-D3(BJ)": 4.2, "ωB97M-V in C-PCM": 5.4}}, {"celsius": 80, "barrier_by_ωB97M-V_kJ_per_mol": 44.8, "log10_of_the_rate_per_second_with_1_mol_per_L_of_etchant": {"ωB97M-V": 6.2, "PBE0-D3(BJ)": 3.6, "r²SCAN-D4": 5.4, "LC-ωPBE-D3(BJ)": 5.8, "ωB97M-V in C-PCM": 6.9}}, {"celsius": 160, "barrier_by_ωB97M-V_kJ_per_mol": 42.1, "log10_of_the_rate_per_second_with_1_mol_per_L_of_etchant": {"ωB97M-V": 7.9, "PBE0-D3(BJ)": 5.8, "r²SCAN-D4": 7.2, "LC-ωPBE-D3(BJ)": 7.6, "ωB97M-V in C-PCM": 8.4}}], "net_reaction": {"about": "That bond's reaction with the neutral reagent, between separate molecules in the continuum with no explicit water, each at 1 mol/L but for water, which is pure. Against eight measured equilibria, ωB97M-V's net reactions are 28 kJ/mol (109%) too favourable for the four in which HF replaces a borate's OH, and 6 (47%) off on average for the rest.", "smiles": "O + [OH][Cd](<-[OH2])(<-[OH2])[TeH] >> [OH][Cd]([OH])(<-[OH2])<-[OH2] + [TeH2]", "free_energy_at_25_C_kJ_per_mol": {"ωB97M-V": 99.8, "PBE0-D3(BJ)": 109.5, "r²SCAN-D4": 99.2, "LC-ωPBE-D3(BJ)": 100.2, "CCSD(T)": 100.5, "ωB97M-V in C-PCM": 108.7}, "energy_without_thermal_terms_by_ωB97M-V_kJ_per_mol": 127.2}, "starts_in_the_search": 11033, "doubts": ["Some of these results are doubtful; see the notes after them."], "series": ["Cd(OH)(H₂O)₂ bound to a chalcogen, in which what changes is the group that leaves", "Cd(OH)(H₂O)₂–TeH with each etchant"], "structures_ang": {"the separate cluster": ["O 1.223 1.472 0.033", "Cd -0.335 -0.286 0.630", "O -0.060 -0.967 -1.686", "O 1.153 -1.605 1.361", "Te -2.796 0.845 0.886", "H 2.083 1.330 0.463", "H -0.925 -1.140 -2.092", "H 0.412 -1.815 -1.740", "H 0.912 2.325 0.378", "H 0.838 -2.005 2.184", "H -2.505 1.846 -0.415"], "the reactants' complex": ["O -0.269 0.627 -1.681", "Cd -1.749 0.701 0.094", "O -2.695 -1.213 -0.732", "O 0.971 1.839 2.043", "Te -2.520 3.070 1.171", "O -0.452 -2.139 -1.890", "O 2.067 0.813 -0.280", "O 1.406 -1.834 0.069", "O -0.453 -0.512 1.619", "H 0.628 0.754 -1.282", "H -3.046 -1.785 -0.031", "H -1.954 -1.718 -1.159", "H -0.280 -0.306 -1.991", "H 1.452 2.213 2.797", "H -2.182 3.882 -0.245", "H 2.084 -2.430 0.421", "H -0.312 -2.819 -2.566", "H 0.280 -2.227 -1.232", "H 2.874 1.254 -0.585", "H 1.798 1.267 0.553", "H 0.211 2.435 1.889", "H 1.851 -0.969 -0.095", "H 0.169 -1.106 1.134", "H 0.120 0.201 1.981"], "saddle 1": ["O 0.977 -0.508 -2.608", "Cd 0.422 0.244 -0.421", "O 2.313 1.621 -0.565", "O 1.333 -0.335 1.711", "Te 2.058 -2.972 -0.424", "O -1.414 -1.165 -0.258", "O -0.764 1.740 1.052", "O -0.770 1.760 -1.851", "O -2.560 -0.138 2.008", "H 1.347 -1.386 -2.355", "H 2.981 1.368 0.094", "H 2.759 1.528 -1.423", "H -2.378 -0.578 2.854", "H 1.665 -1.232 1.474", "H 0.542 -3.660 -0.277", "H 0.619 -0.488 2.353", "H -1.895 -0.931 0.573", "H -1.075 -2.067 -0.129", "H -0.178 2.064 1.754", "H 0.177 -0.707 -3.124", "H -0.971 2.566 -1.350", "H -0.248 2.056 -2.614", "H -3.513 0.047 2.016", "H -1.428 1.175 1.510"], "the products' complex": ["O 1.402 -0.738 -2.039", "Cd 0.382 0.531 -0.370", "O 2.044 2.191 -0.369", "O 1.689 -0.657 1.161", "Te 1.457 -3.850 -0.345", "O -1.353 -1.033 -0.283", "O -0.774 1.755 1.235", "O -0.750 1.749 -2.033", "O -2.575 -0.153 2.030", "H 1.443 -1.666 -1.691", "H 2.929 1.823 -0.215", "H 2.106 2.645 -1.226", "H -2.431 -0.621 2.869", "H 1.663 -1.603 0.866", "H -0.208 -3.933 -0.219", "H 1.296 -0.657 2.049", "H -1.855 -0.877 0.552", "H -0.957 -1.918 -0.199", "H -0.202 2.060 1.957", "H 0.854 -0.793 -2.839", "H -0.988 2.640 -1.728", "H -0.209 1.891 -2.827", "H -3.522 0.058 2.013", "H -1.440 1.155 1.651"]}, "notes_on_the_results": {"doubts": ["For the separate cluster: a further imaginary mode of 129i cm⁻¹ remained, though it was pushed along that mode and relaxed again."]}, "run_times": ["search by a learned potential (OrbMol-v2) plus a model of solvation (24 atoms): 687 s on 32 vCPUs (AMD EPYC).", "convergence of saddles, with the descents to their ends, by B3LYP-D4 in C-PCM water, in PySCF, 2 runs (24 atoms): 514 to 630 s each on 8 vCPUs (AMD EPYC).", "relaxation of the lowest candidates by B3LYP-D4 in C-PCM water, in PySCF, 4 runs (24 atoms): 132 to 2,210 s each on 8 vCPUs (Intel Xeon).", "search by a learned potential (OrbMol-v2) plus a model of solvation, 6 runs (11 to 24 atoms): 84 to 920 s each on 16 vCPUs (AMD EPYC, Intel Xeon).", "vibrations by B3LYP-D4 in C-PCM water, in PySCF, 3 runs (24 atoms): 564 to 737 s each on 16 vCPUs (AMD EPYC, Intel Xeon).", "def2-TZVPD single points in PySCF, in four functionals in SMD water, and in ωB97M-V also in C-PCM and a vacuum, 10 runs (3 to 24 atoms): 14 to 791 s each on 4 vCPUs (AMD EPYC, Intel Xeon).", "relaxation of the lowest candidates by B3LYP-D4 in C-PCM water, in PySCF, 6 runs (3 to 13 atoms): 14 to 243 s each on 4 vCPUs (AMD EPYC).", "vibrations by B3LYP-D4 in C-PCM water, in PySCF, 5 runs (3 to 13 atoms): 7 to 253 s each on 4 vCPUs (AMD EPYC, Intel Xeon).", "search by a learned potential (OrbMol-v2) plus a model of solvation, 2 runs (3 atoms): 10 to 13 s each on 4 vCPUs (AMD EPYC)."]}